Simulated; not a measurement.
{"formula": "RbPb2LaBr8", "space_group": "P2/m", "property": "electric field gradients and quadrupole couplings", "method": {"name": "r²SCAN+rVV10", "program": "dft", "known_error": "In our tests on 74 crystals, 83 quadrupole couplings of various elements lay typically 10% from the measured ones, and within 25% four times in five, though small ones can be far off."}, "notes": ["The gradients are for atoms at rest. Vzz is the tensor's principal value of largest size. A coupling is the size of eQVzz/h, for the isotope's tabulated quadrupole moment Q (Stone, IAEA, INDC(NDS)-0833, 2021). A site's number counts its element's sites in the structure's order.", "Spin–orbit coupling is left out, which can move the gradients at and beside Pb. In our tests it moved some heavy elements' by next to nothing, and Bi's in Bi₂Se₃ by over half.", "We haven't compared a gradient at Pb with measurement, so the known error doesn't cover it.", "The remaining notes are on the crystal's structure and ground state.", "Without spin–orbit coupling, the gap in r²SCAN+rVV10 of a halide of Tl or Pb is typically about 10% too narrow.", "With spin–orbit coupling a gap in r²SCAN+rVV10 is usually too narrow, so it needn't be nearer the real one than the gap without."], "caution": "Some of these results are doubtful; see the notes after them.", "values": {"sites": {"Rb": {"Vzz_1e21_V_per_m2": 1.24, "asymmetry": 0.43, "isotope": "87Rb", "quadrupole_coupling_size_MHz": 3.99, "highest_NQR_line_MHz": 2.06}, "Pb": {"Vzz_1e21_V_per_m2": -7.97, "asymmetry": 0.85}, "La": {"Vzz_1e21_V_per_m2": -3.74, "asymmetry": 0.87, "isotope": "139La", "quadrupole_coupling_size_MHz": 18.6, "highest_NQR_line_MHz": 3.67}, "Br1": {"Vzz_1e21_V_per_m2": -14.3, "asymmetry": 0.95, "Vzz_axis": "at 88° to its shortest bond (to Pb)", "isotope": "79Br", "quadrupole_coupling_size_MHz": 107, "highest_NQR_line_MHz": 60.7}, "Br2": {"Vzz_1e21_V_per_m2": -13.7, "asymmetry": 0.29, "Vzz_axis": "at 77° to its shortest bond (to La)", "isotope": "79Br", "quadrupole_coupling_size_MHz": 103, "highest_NQR_line_MHz": 52.0}, "Br3": {"Vzz_1e21_V_per_m2": 13.9, "asymmetry": 0.37, "Vzz_axis": "at 32° to its shortest bond (to La)", "isotope": "79Br", "quadrupole_coupling_size_MHz": 104, "highest_NQR_line_MHz": 52.9}}}, "structure": {"cell": {"a": 6.908, "b": 9.278, "c": 7.14, "beta": 90.64}, "sites": [["Rb", "1a", 0, 0, 0], ["Pb", "2l", 0.5, 0.2459, 0.5], ["La", "1b", 0, 0.5, 0], ["Br", "2m", 0.2571, 0, 0.6139], ["Br", "2n", 0.2387, 0.5, 0.6548], ["Br", "4o", 0.2619, 0.2773, 0.1456]], "relaxed_in": "r²SCAN+rVV10", "starting_structure": "a calculated one from the Alexandria database"}, "ground_state": {"method": "r²SCAN+rVV10", "program": "dft", "energy_above_hull_meV_per_atom": 95, "magnetic_order": "none"}, "notes_on_the_results": {"notes": ["By Löwdin's projections, Br1's p orbital along the axis of Vzz holds 1.93 electrons, and the two across it 1.77 each on average; Br2's p orbital along the axis of Vzz holds 1.90 electrons, and the two across it 1.76 each on average; Br3's p orbital along the axis of Vzz holds 1.71 electrons, and the two across it 1.88 each on average. These counts move charge from anions to cations, so they compare only between sites with like neighbours, and to about 0.03 electron. In our tests an imbalance of under 0.2 electron followed the gradient poorly.", "Where the asymmetry is near 1, Vzz's sign and axis say little."]}, "run_times": {"this_property": ["r²SCAN+rVV10 single point with electric field gradients (12 atoms, 96 k-points): 10 s on 16 vCPUs (Intel Xeon).", "r²SCAN+rVV10 single point (12 atoms, 96 k-points): 17 s on 16 vCPUs (Intel Xeon).", "Together these used 7.2 vCPU-minutes."]}}